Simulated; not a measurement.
{"formula": "Li4PdSnO6", "space_group": "C2", "property": "band gap", "method": {"name": "HSE06, without phonons or spin–orbit coupling, but for the values that name the coupling", "program": "dft", "known_error": "We have no test on such crystals, and in our tests on nine compounds of Pd, Pt or Ir without moments, none an oxide, fluoride or chloride, HSE06 missed the measured gap by 0.3 eV on average, either way."}, "notes": ["If this gap lies between the filled and the empty d levels of Pd, excitations within that shell can absorb light far below it.", "HSE06's band edges were sought on its k-mesh, at points where the ground state's bands lie at or near their edges, and where its own levels pointed to a narrower gap. So a place that symmetry doesn't fix is usually taken from those bands, and is only rough.", "The change that spin–orbit coupling makes to the gap is from HSE06 made self-consistent with it.", "Coordinates of k are in the reciprocal axes of the conventional cell."], "structure": {"cell": {"a": 5.19, "b": 9.042, "c": 5.132, "beta": 109.05}, "sites": [["Li", "2a", 0, 0, 0], ["Li", "2a", 0, 0.3082, 0], ["Li", "2a", 0, 0.6288, 0], ["Li", "2b", 0, 0.4755, 0.5], ["Pd", "2b", 0, 0.1427, 0.5], ["Sn", "2b", 0, 0.8102, 0.5], ["O", "4c", 0.2275, 0.9797, 0.7379], ["O", "4c", 0.2444, 0.149, 0.2659], ["O", "4c", 0.2432, 0.2983, 0.7339]], "relaxed_in": "r²SCAN", "starting_structure": "a calculated one from the Open Quantum Materials Database"}, "values": {"band_gap_eV": 3.63, "gap_type": "indirect", "valence_top_at": "near k = (0.55, 0, −0.6)", "conduction_bottom_at": "zone-boundary point k = (0, 1, 0.5)", "least_direct_gap_eV": 3.8, "least_direct_gap_at": "zone-boundary point k = (0, 1, 0.5)", "band_gap_with_spin_orbit_eV": 3.63, "least_direct_gap_with_spin_orbit_eV": 3.8}, "ground_state": {"method": "r²SCAN", "program": "dft", "energy_above_hull_meV_per_atom": 0, "band_gap_eV": 2.3, "band_gap_with_spin_orbit_eV": 2.29, "magnetic_order": "none"}, "run_times": {"this_property": ["HSE06 single point with band energies, 2 runs (12 atoms): 12 s (100 k-points, bands at 7 k-points) and 12 s (36 k-points, bands at 2 k-points) on 16 vCPUs.", "HSE06+SOC single point with band energies (12 atoms, 36 k-points, bands at 2 k-points): 36 s on 16 vCPUs (AMD EPYC).", "Together these used 16 vCPU-minutes."]}}